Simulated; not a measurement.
{"formula": "SrNi3Ga2", "space_group": "P6/mmm", "property": "electric field gradients and quadrupole couplings", "method": {"name": "r²SCAN", "program": "our DFT code", "known_error": "In our tests on 74 crystals, 83 quadrupole couplings of various elements lay typically 10% from the measured ones, and within 25% four times in five, though small ones can be far off."}, "notes": ["The gradients are for atoms at rest. Vzz is the tensor's principal value of largest size. A coupling is the size of eQVzz/h, for the isotope's tabulated quadrupole moment Q (Stone, IAEA, INDC(NDS)-0833, 2021).", "The gradient at Ni is less sure than the known error says. In our repeats of gradients over 0.3 × 10²¹ V/m² that passed our other checks, our DFT code's and VASP's sizes differed by over a quarter at 17 of 48 sites of Ni and 12 of 44 of Ir, against 4% of all others."], "caution": "Some of these results are doubtful; see the notes after them.", "structure": {"cell": {"a": 5.369, "c": 3.755}, "sites": [["Sr", "1a", 0, 0, 0], ["Ni", "3g", 0.5, 0, 0.5], ["Ga", "2c", "1/3", "2/3", 0]], "relaxed_in": "r²SCAN", "starting_structure": "a calculated one from the Open Quantum Materials Database"}, "values": {"sites": {"Sr": {"Vzz_1e21_V_per_m2": 5.4, "asymmetry": 0.0, "isotope": "87Sr", "quadrupole_coupling_size_MHz": 39.9, "highest_NQR_line_MHz": 6.64}, "Ni": {"Vzz_1e21_V_per_m2": 0.17, "asymmetry": 0.11, "isotope": "61Ni", "quadrupole_coupling_size_MHz": 0.664, "highest_NQR_line_MHz": 0.333}, "Ga": {"Vzz_1e21_V_per_m2": -7.33, "asymmetry": 0.0, "Vzz_axis": "along c", "isotope": "69Ga", "quadrupole_coupling_size_MHz": 30.3, "highest_NQR_line_MHz": 15.2}}}, "ground_state": {"method": "r²SCAN", "program": "our DFT code", "energy_above_hull_meV_per_atom": 0, "magnetic_order": "none"}, "notes_on_the_results": {"notes": ["By Löwdin's projections, Ga's p orbital along the axis of Vzz holds 0.93 electrons, and the two across it 0.79 each on average. These counts move charge from anions to cations, so they compare only between sites with like neighbours, and to about 0.03 electron. In our tests an imbalance of under 0.2 electron followed the gradient poorly.", "At Sr and Ni, a coarser mesh of k-points may change the gradient by up to a quarter, or by 0.04 × 10²¹ V/m² where it is small."]}, "run_times": {"this_property": ["Our DFT code, r²SCAN single point with electric field gradients, 2 runs (6 atoms): 18 s (2,448 k-points) and 36 s (4,950 k-points) on 4 vCPUs (AMD EPYC).", "Our DFT code, r²SCAN single point (6 atoms, 1,053 k-points): 14 s on 4 vCPUs (AMD EPYC).", "Together these used 4.5 vCPU-minutes."]}}